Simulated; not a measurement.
{"series": "Core levels after adsorption of MeSO3H on the close-packed faces of bare metals", "what_changes": "the metal", "about": "These values are gathered from the members' own records, and the series may have further members that aren't given here. A pair of members is compared in the methods that have both. The methods disagree on it if two put it in opposite orders, each by more than any stated margin, and it's otherwise too close to tell if one is within that margin. Signs are counted likewise. A percentage is null where the mean size is within the margin. Agreement between methods doesn't show that they're right.", "quantities": [{"quantity": "O 1s binding energy from the Fermi level, in eV", "methods_and_checks": ["Plane-wave PAW DFT in VASP 6.6.1, as the difference of total energies with and without a core hole, corrected on a surface for the hole's periodic images. Each functional takes the same structure, which r²SCAN+rVV10 in our DFT code relaxed, mostly from a learned potential's proposal. Each element's binding energies are tied to one measured line, so the functionals' agreement on their size shows little, and it's their changes between members that test them. The runs have a frozen core, and on our test molecules r²SCAN's 2p shifts of Al, Si, P and S were on average 6 to 7% larger than all-electron PySCF's, by up to 0.6 eV, and some metals' were off by as large a share or more. A small shift whose initial- and final-state parts nearly cancel can be off by a larger one. A member with unlike atoms of an element gives the sort that its note names. Unless the quantity names an element, that atom can be of another element from one member to the next, as the one that binds comes first. Outside metals each face has its own zero, its vacuum level, so a change of binding energy between faces includes that of their potentials, and spectra wouldn't show it as it stands. Members can differ in their site and coverage, and their own records have the known errors."], "members": [{"member": "bare Co(0001)", "note": "1s of O in MeSO3H, bonded to S, and to Co of the surface; its sort is unchecked against measurements", "r²SCAN": 532.09, "RPBE": 532.13, "PBEsol": 532.17}, {"member": "bare Cu(111)", "note": "1s of O in MeSO3H, bonded to S, and to Cu of the surface; its sort is unchecked against measurements", "r²SCAN": 532.19, "RPBE": 532.13, "PBEsol": 532.15}, {"member": "bare Mo(110)", "note": "1s of O in MeSO3H, bonded to S, and to Mo of the surface; its sort is unchecked against measurements", "r²SCAN": 533.16, "RPBE": 533.01, "PBEsol": 533.1}, {"member": "bare Ru(0001)", "note": "1s of O in MeSO3H, bonded to S, and to Ru of the surface; its sort is unchecked against measurements", "r²SCAN": 532.82, "RPBE": 532.69, "PBEsol": 532.74}, {"member": "bare W(110)", "note": "1s of O in MeSO3H, bonded to S, and to W of the surface; its sort is unchecked against measurements", "r²SCAN": 532.63, "RPBE": 532.58, "PBEsol": 532.68}], "agreement": {"margin": 0.1, "all methods": {"on_each_member's_sign": {"agree": 5, "disagree": 0}, "on_each_pair's_order": {"agree": 8, "disagree": 0, "too_close_to_tell": 2}}, "RPBE against r²SCAN": {"on_each_member's_sign": {"agree": 5, "disagree": 0}, "on_each_pair's_order": {"agree": 9, "disagree": 0, "too_close_to_tell": 1}, "mean_difference": -0.07, "mean_absolute_difference_as_percent_of_the_mean_size": 0.0, "mean_absolute_difference_in_changes_between_members_as_percent_of_their_mean_size": 16.6}, "PBEsol against r²SCAN": {"on_each_member's_sign": {"agree": 5, "disagree": 0}, "on_each_pair's_order": {"agree": 8, "disagree": 0, "too_close_to_tell": 2}, "mean_difference": -0.01, "mean_absolute_difference_as_percent_of_the_mean_size": 0.0, "mean_absolute_difference_in_changes_between_members_as_percent_of_their_mean_size": 15.5}}}, {"quantity": "shift from free MeSO3H's O bonded to S, in eV", "methods_and_checks": ["Plane-wave PAW DFT in VASP 6.6.1, as the difference of total energies with and without a core hole, corrected on a surface for the hole's periodic images. Each functional takes the same structure, which r²SCAN+rVV10 in our DFT code relaxed, mostly from a learned potential's proposal. Each element's binding energies are tied to one measured line, so the functionals' agreement on their size shows little, and it's their changes between members that test them. The runs have a frozen core, and on our test molecules r²SCAN's 2p shifts of Al, Si, P and S were on average 6 to 7% larger than all-electron PySCF's, by up to 0.6 eV, and some metals' were off by as large a share or more. A small shift whose initial- and final-state parts nearly cancel can be off by a larger one. A member with unlike atoms of an element gives the sort that its note names. Unless the quantity names an element, that atom can be of another element from one member to the next, as the one that binds comes first. Outside metals each face has its own zero, its vacuum level, so a change of binding energy between faces includes that of their potentials, and spectra wouldn't show it as it stands. Members can differ in their site and coverage, and their own records have the known errors."], "members": [{"member": "bare Co(0001)", "note": "1s of O in MeSO3H, bonded to S, and to Co of the surface; counted from free MeSO3H's O bonded to S (the one at 538.48 eV in r²SCAN, 1.43 Å from its heavy neighbour); its sort is unchecked against measurements", "r²SCAN": -1.38, "RPBE": -1.46, "PBEsol": -1.29}, {"member": "bare Cu(111)", "note": "1s of O in MeSO3H, bonded to S, and to Cu of the surface; counted from free MeSO3H's O bonded to S; its sort is unchecked against measurements", "r²SCAN": -1.35, "RPBE": -1.54, "PBEsol": -1.4}, {"member": "bare Mo(110)", "note": "1s of O in MeSO3H, bonded to S, and to Mo of the surface; counted from free MeSO3H's O bonded to S; its sort is unchecked against measurements", "r²SCAN": -0.65, "RPBE": -0.87, "PBEsol": -0.68}, {"member": "bare Ru(0001)", "note": "1s of O in MeSO3H, bonded to S, and to Ru of the surface; counted from free MeSO3H's O bonded to S; its sort is unchecked against measurements", "r²SCAN": -0.57, "RPBE": -0.77, "PBEsol": -0.6}, {"member": "bare W(110)", "note": "1s of O in MeSO3H, bonded to S, and to W of the surface; counted from free MeSO3H's O bonded to S (the one at 538.48 eV in r²SCAN, 1.43 Å from its heavy neighbour); its sort is unchecked against measurements", "r²SCAN": -0.93, "RPBE": -1.11, "PBEsol": -0.97}], "agreement": {"margin": 0.1, "all methods": {"on_each_member's_sign": {"agree": 5, "disagree": 0}, "on_each_pair's_order": {"agree": 8, "disagree": 0, "too_close_to_tell": 2}}, "RPBE against r²SCAN": {"on_each_member's_sign": {"agree": 5, "disagree": 0}, "on_each_pair's_order": {"agree": 8, "disagree": 0, "too_close_to_tell": 2}, "mean_difference": -0.174, "mean_absolute_difference_as_percent_of_the_mean_size": 17.8, "mean_absolute_difference_in_changes_between_members_as_percent_of_their_mean_size": 12.9}, "PBEsol against r²SCAN": {"on_each_member's_sign": {"agree": 5, "disagree": 0}, "on_each_pair's_order": {"agree": 8, "disagree": 0, "too_close_to_tell": 2}, "mean_difference": -0.012, "mean_absolute_difference_as_percent_of_the_mean_size": 4.9, "mean_absolute_difference_in_changes_between_members_as_percent_of_their_mean_size": 12.5}}}, {"quantity": "S 2p3/2 binding energy from the Fermi level, in eV", "methods_and_checks": ["Plane-wave PAW DFT in VASP 6.6.1, as the difference of total energies with and without a core hole, corrected on a surface for the hole's periodic images. Each functional takes the same structure, which r²SCAN+rVV10 in our DFT code relaxed, mostly from a learned potential's proposal. Each element's binding energies are tied to one measured line, so the functionals' agreement on their size shows little, and it's their changes between members that test them. The runs have a frozen core, and on our test molecules r²SCAN's 2p shifts of Al, Si, P and S were on average 6 to 7% larger than all-electron PySCF's, by up to 0.6 eV, and some metals' were off by as large a share or more. A small shift whose initial- and final-state parts nearly cancel can be off by a larger one. A member with unlike atoms of an element gives the sort that its note names. Unless the quantity names an element, that atom can be of another element from one member to the next, as the one that binds comes first. Outside metals each face has its own zero, its vacuum level, so a change of binding energy between faces includes that of their potentials, and spectra wouldn't show it as it stands. Members can differ in their site and coverage, and their own records have the known errors."], "members": [{"member": "bare Co(0001)", "note": "2p3/2 of S in MeSO3H, bonded to 3 O and C; its sort is unchecked against measurements", "r²SCAN": 168.48, "RPBE": 168.29, "PBEsol": 168.1}, {"member": "bare Cu(111)", "note": "2p3/2 of S in MeSO3H, bonded to 3 O and C; its sort is unchecked against measurements", "r²SCAN": 168.6, "RPBE": 168.34, "PBEsol": 168.14}, {"member": "bare Mo(110)", "note": "2p3/2 of S in MeSO3H, bonded to 3 O and C; its sort is unchecked against measurements", "r²SCAN": 169.55, "RPBE": 169.19, "PBEsol": 169.07}, {"member": "bare Ru(0001)", "note": "2p3/2 of S in MeSO3H, bonded to 3 O and C; its sort is unchecked against measurements", "r²SCAN": 169.27, "RPBE": 168.93, "PBEsol": 168.78}, {"member": "bare W(110)", "note": "2p3/2 of S in MeSO3H, bonded to 3 O and C; its sort is unchecked against measurements", "r²SCAN": 168.85, "RPBE": 168.57, "PBEsol": 168.44}], "agreement": {"margin": 0.1, "all methods": {"on_each_member's_sign": {"agree": 5, "disagree": 0}, "on_each_pair's_order": {"agree": 9, "disagree": 0, "too_close_to_tell": 1}}, "RPBE against r²SCAN": {"on_each_member's_sign": {"agree": 5, "disagree": 0}, "on_each_pair's_order": {"agree": 9, "disagree": 0, "too_close_to_tell": 1}, "mean_difference": -0.286, "mean_absolute_difference_as_percent_of_the_mean_size": 0.2, "mean_absolute_difference_in_changes_between_members_as_percent_of_their_mean_size": 14.9}, "PBEsol against r²SCAN": {"on_each_member's_sign": {"agree": 5, "disagree": 0}, "on_each_pair's_order": {"agree": 9, "disagree": 0, "too_close_to_tell": 1}, "mean_difference": -0.444, "mean_absolute_difference_as_percent_of_the_mean_size": 0.3, "mean_absolute_difference_in_changes_between_members_as_percent_of_their_mean_size": 10.3}}}, {"quantity": "shift from free MeSO3H's S bonded to 3 O and C, in eV", "methods_and_checks": ["Plane-wave PAW DFT in VASP 6.6.1, as the difference of total energies with and without a core hole, corrected on a surface for the hole's periodic images. Each functional takes the same structure, which r²SCAN+rVV10 in our DFT code relaxed, mostly from a learned potential's proposal. Each element's binding energies are tied to one measured line, so the functionals' agreement on their size shows little, and it's their changes between members that test them. The runs have a frozen core, and on our test molecules r²SCAN's 2p shifts of Al, Si, P and S were on average 6 to 7% larger than all-electron PySCF's, by up to 0.6 eV, and some metals' were off by as large a share or more. A small shift whose initial- and final-state parts nearly cancel can be off by a larger one. A member with unlike atoms of an element gives the sort that its note names. Unless the quantity names an element, that atom can be of another element from one member to the next, as the one that binds comes first. Outside metals each face has its own zero, its vacuum level, so a change of binding energy between faces includes that of their potentials, and spectra wouldn't show it as it stands. Members can differ in their site and coverage, and their own records have the known errors."], "members": [{"member": "bare Co(0001)", "note": "2p3/2 of S in MeSO3H, bonded to 3 O and C; counted from free MeSO3H's S bonded to 3 O and C; its sort is unchecked against measurements", "r²SCAN": -1.37, "RPBE": -1.46, "PBEsol": -1.34}, {"member": "bare Cu(111)", "note": "2p3/2 of S in MeSO3H, bonded to 3 O and C; counted from free MeSO3H's S bonded to 3 O and C; its sort is unchecked against measurements", "r²SCAN": -1.41, "RPBE": -1.58, "PBEsol": -1.48}, {"member": "bare Mo(110)", "note": "2p3/2 of S in MeSO3H, bonded to 3 O and C; counted from free MeSO3H's S bonded to 3 O and C; its sort is unchecked against measurements", "r²SCAN": -0.68, "RPBE": -0.89, "PBEsol": -0.73}, {"member": "bare Ru(0001)", "note": "2p3/2 of S in MeSO3H, bonded to 3 O and C; counted from free MeSO3H's S bonded to 3 O and C; its sort is unchecked against measurements", "r²SCAN": -0.55, "RPBE": -0.73, "PBEsol": -0.6}, {"member": "bare W(110)", "note": "2p3/2 of S in MeSO3H, bonded to 3 O and C; counted from free MeSO3H's S bonded to 3 O and C; its sort is unchecked against measurements", "r²SCAN": -1.1, "RPBE": -1.27, "PBEsol": -1.19}], "agreement": {"margin": 0.1, "all methods": {"on_each_member's_sign": {"agree": 5, "disagree": 0}, "on_each_pair's_order": {"agree": 9, "disagree": 0, "too_close_to_tell": 1}}, "RPBE against r²SCAN": {"on_each_member's_sign": {"agree": 5, "disagree": 0}, "on_each_pair's_order": {"agree": 9, "disagree": 0, "too_close_to_tell": 1}, "mean_difference": -0.164, "mean_absolute_difference_as_percent_of_the_mean_size": 16.0, "mean_absolute_difference_in_changes_between_members_as_percent_of_their_mean_size": 10.4}, "PBEsol against r²SCAN": {"on_each_member's_sign": {"agree": 5, "disagree": 0}, "on_each_pair's_order": {"agree": 9, "disagree": 0, "too_close_to_tell": 1}, "mean_difference": -0.046, "mean_absolute_difference_as_percent_of_the_mean_size": 5.7, "mean_absolute_difference_in_changes_between_members_as_percent_of_their_mean_size": 10.8}}}, {"quantity": "C 1s binding energy from the Fermi level, in eV", "methods_and_checks": ["Plane-wave PAW DFT in VASP 6.6.1, as the difference of total energies with and without a core hole, corrected on a surface for the hole's periodic images. Each functional takes the same structure, which r²SCAN+rVV10 in our DFT code relaxed, mostly from a learned potential's proposal. Each element's binding energies are tied to one measured line, so the functionals' agreement on their size shows little, and it's their changes between members that test them. The runs have a frozen core, and on our test molecules r²SCAN's 2p shifts of Al, Si, P and S were on average 6 to 7% larger than all-electron PySCF's, by up to 0.6 eV, and some metals' were off by as large a share or more. A small shift whose initial- and final-state parts nearly cancel can be off by a larger one. A member with unlike atoms of an element gives the sort that its note names. Unless the quantity names an element, that atom can be of another element from one member to the next, as the one that binds comes first. Outside metals each face has its own zero, its vacuum level, so a change of binding energy between faces includes that of their potentials, and spectra wouldn't show it as it stands. Members can differ in their site and coverage, and their own records have the known errors."], "members": [{"member": "bare Co(0001)", "note": "1s of C in MeSO3H, bonded to 3 H and S; its sort is unchecked against measurements", "r²SCAN": 285.54, "RPBE": 285.62, "PBEsol": 285.48}, {"member": "bare Cu(111)", "note": "1s of C in MeSO3H, bonded to 3 H and S; its sort is unchecked against measurements", "r²SCAN": 285.68, "RPBE": 285.67, "PBEsol": 285.54}, {"member": "bare Mo(110)", "note": "1s of C in MeSO3H, bonded to 3 H and S; its own record has a doubt; its sort is unchecked against measurements. With a hole in every cell the work function is under 2 eV, so the species probably draws too many electrons.", "r²SCAN": 287.29, "RPBE": 287.09, "PBEsol": 287.09}, {"member": "bare Ru(0001)", "note": "1s of C in MeSO3H, bonded to 3 H and S; its own record has a doubt; its sort is unchecked against measurements. With a hole in every cell the work function is under 2 eV, so the species probably draws too many electrons.", "r²SCAN": 287.02, "RPBE": 286.85, "PBEsol": 286.78}, {"member": "bare W(110)", "note": "1s of C in MeSO3H, bonded to 3 H and S; its sort is unchecked against measurements", "r²SCAN": 285.86, "RPBE": 285.84, "PBEsol": 285.76}], "agreement": {"margin": 0.1, "all methods": {"on_each_member's_sign": {"agree": 5, "disagree": 0}, "on_each_pair's_order": {"agree": 9, "disagree": 0, "too_close_to_tell": 1}}, "RPBE against r²SCAN": {"on_each_member's_sign": {"agree": 5, "disagree": 0}, "on_each_pair's_order": {"agree": 9, "disagree": 0, "too_close_to_tell": 1}, "mean_difference": -0.064, "mean_absolute_difference_as_percent_of_the_mean_size": 0.0, "mean_absolute_difference_in_changes_between_members_as_percent_of_their_mean_size": 14.9}, "PBEsol against r²SCAN": {"on_each_member's_sign": {"agree": 5, "disagree": 0}, "on_each_pair's_order": {"agree": 9, "disagree": 0, "too_close_to_tell": 1}, "mean_difference": -0.148, "mean_absolute_difference_as_percent_of_the_mean_size": 0.1, "mean_absolute_difference_in_changes_between_members_as_percent_of_their_mean_size": 9.5}}}, {"quantity": "shift from free MeSO3H's C bonded to 3 H and S, in eV", "methods_and_checks": ["Plane-wave PAW DFT in VASP 6.6.1, as the difference of total energies with and without a core hole, corrected on a surface for the hole's periodic images. Each functional takes the same structure, which r²SCAN+rVV10 in our DFT code relaxed, mostly from a learned potential's proposal. Each element's binding energies are tied to one measured line, so the functionals' agreement on their size shows little, and it's their changes between members that test them. The runs have a frozen core, and on our test molecules r²SCAN's 2p shifts of Al, Si, P and S were on average 6 to 7% larger than all-electron PySCF's, by up to 0.6 eV, and some metals' were off by as large a share or more. A small shift whose initial- and final-state parts nearly cancel can be off by a larger one. A member with unlike atoms of an element gives the sort that its note names. Unless the quantity names an element, that atom can be of another element from one member to the next, as the one that binds comes first. Outside metals each face has its own zero, its vacuum level, so a change of binding energy between faces includes that of their potentials, and spectra wouldn't show it as it stands. Members can differ in their site and coverage, and their own records have the known errors."], "members": [{"member": "bare Co(0001)", "note": "1s of C in MeSO3H, bonded to 3 H and S; counted from free MeSO3H's C bonded to 3 H and S; its sort is unchecked against measurements", "r²SCAN": -1.58, "RPBE": -1.61, "PBEsol": -1.52}, {"member": "bare Cu(111)", "note": "1s of C in MeSO3H, bonded to 3 H and S; counted from free MeSO3H's C bonded to 3 H and S; its sort is unchecked against measurements", "r²SCAN": -1.6, "RPBE": -1.73, "PBEsol": -1.64}, {"member": "bare Mo(110)", "note": "1s of C in MeSO3H, bonded to 3 H and S; counted from free MeSO3H's C bonded to 3 H and S; its own record has a doubt; its sort is unchecked against measurements. With a hole in every cell the work function is under 2 eV, so the species probably draws too many electrons.", "r²SCAN": -0.21, "RPBE": -0.48, "PBEsol": -0.27}, {"member": "bare Ru(0001)", "note": "1s of C in MeSO3H, bonded to 3 H and S; counted from free MeSO3H's C bonded to 3 H and S; its own record has a doubt; its sort is unchecked against measurements. With a hole in every cell the work function is under 2 eV, so the species probably draws too many electrons.", "r²SCAN": -0.07, "RPBE": -0.3, "PBEsol": -0.15}, {"member": "bare W(110)", "note": "1s of C in MeSO3H, bonded to 3 H and S; counted from free MeSO3H's C bonded to 3 H and S; its sort is unchecked against measurements", "r²SCAN": -1.36, "RPBE": -1.49, "PBEsol": -1.42}], "agreement": {"margin": 0.1, "all methods": {"on_each_member's_sign": {"agree": 4, "disagree": 0, "too_close_to_tell": 1}, "on_each_pair's_order": {"agree": 8, "disagree": 0, "too_close_to_tell": 2}}, "RPBE against r²SCAN": {"on_each_member's_sign": {"agree": 4, "disagree": 0, "too_close_to_tell": 1}, "on_each_pair's_order": {"agree": 9, "disagree": 0, "too_close_to_tell": 1}, "mean_difference": -0.158, "mean_absolute_difference_as_percent_of_the_mean_size": 16.4, "mean_absolute_difference_in_changes_between_members_as_percent_of_their_mean_size": 13.1}, "PBEsol against r²SCAN": {"on_each_member's_sign": {"agree": 4, "disagree": 0, "too_close_to_tell": 1}, "on_each_pair's_order": {"agree": 8, "disagree": 0, "too_close_to_tell": 2}, "mean_difference": -0.036, "mean_absolute_difference_as_percent_of_the_mean_size": 6.2, "mean_absolute_difference_in_changes_between_members_as_percent_of_their_mean_size": 6.8}}}, {"quantity": "shift from free MeSO3H's O bonded to H and S, in eV", "methods_and_checks": ["Plane-wave PAW DFT in VASP 6.6.1, as the difference of total energies with and without a core hole, corrected on a surface for the hole's periodic images. Each functional takes the same structure, which r²SCAN+rVV10 in our DFT code relaxed, mostly from a learned potential's proposal. Each element's binding energies are tied to one measured line, so the functionals' agreement on their size shows little, and it's their changes between members that test them. The runs have a frozen core, and on our test molecules r²SCAN's 2p shifts of Al, Si, P and S were on average 6 to 7% larger than all-electron PySCF's, by up to 0.6 eV, and some metals' were off by as large a share or more. A small shift whose initial- and final-state parts nearly cancel can be off by a larger one. A member with unlike atoms of an element gives the sort that its note names. Unless the quantity names an element, that atom can be of another element from one member to the next, as the one that binds comes first. Outside metals each face has its own zero, its vacuum level, so a change of binding energy between faces includes that of their potentials, and spectra wouldn't show it as it stands. Members can differ in their site and coverage, and their own records have the known errors."], "members": [{"member": "bare Co(0001)", "note": "1s of O in MeSO3H, bonded to H and S; counted from free MeSO3H's O bonded to H and S; its sort is unchecked against measurements", "r²SCAN": -2.18, "RPBE": -2.24, "PBEsol": -2.09}, {"member": "bare Cu(111)", "note": "1s of O in MeSO3H, bonded to H and S; counted from free MeSO3H's O bonded to H and S; its sort is unchecked against measurements", "r²SCAN": -2.2, "RPBE": -2.34, "PBEsol": -2.21}, {"member": "bare Mo(110)", "note": "1s of O in MeSO3H, bonded to H and S; counted from free MeSO3H's O bonded to H and S; its sort is unchecked against measurements", "r²SCAN": -1.79, "RPBE": -1.96, "PBEsol": -1.75}, {"member": "bare Ru(0001)", "note": "1s of O in MeSO3H, bonded to H and S; counted from free MeSO3H's O bonded to H and S; its sort is unchecked against measurements", "r²SCAN": -1.62, "RPBE": -1.76, "PBEsol": -1.59}, {"member": "bare W(110)", "note": "1s of O in MeSO3H, bonded to H and S; counted from free MeSO3H's O bonded to H and S; its sort is unchecked against measurements", "r²SCAN": -2.17, "RPBE": -2.3, "PBEsol": -2.17}], "agreement": {"margin": 0.1, "all methods": {"on_each_member's_sign": {"agree": 5, "disagree": 0}, "on_each_pair's_order": {"agree": 7, "disagree": 0, "too_close_to_tell": 3}}, "RPBE against r²SCAN": {"on_each_member's_sign": {"agree": 5, "disagree": 0}, "on_each_pair's_order": {"agree": 7, "disagree": 0, "too_close_to_tell": 3}, "mean_difference": -0.128, "mean_absolute_difference_as_percent_of_the_mean_size": 6.4, "mean_absolute_difference_in_changes_between_members_as_percent_of_their_mean_size": 14.8}, "PBEsol against r²SCAN": {"on_each_member's_sign": {"agree": 5, "disagree": 0}, "on_each_pair's_order": {"agree": 7, "disagree": 0, "too_close_to_tell": 3}, "mean_difference": 0.03, "mean_absolute_difference_as_percent_of_the_mean_size": 1.7, "mean_absolute_difference_in_changes_between_members_as_percent_of_their_mean_size": 15.5}}}, {"quantity": "shift from the substrate's own line, of a surface atom that the species has changed, in eV", "methods_and_checks": ["Plane-wave PAW DFT in VASP 6.6.1, as the difference of total energies with and without a core hole, corrected on a surface for the hole's periodic images. Each functional takes the same structure, which r²SCAN+rVV10 in our DFT code relaxed, mostly from a learned potential's proposal. Each element's binding energies are tied to one measured line, so the functionals' agreement on their size shows little, and it's their changes between members that test them. The runs have a frozen core, and on our test molecules r²SCAN's 2p shifts of Al, Si, P and S were on average 6 to 7% larger than all-electron PySCF's, by up to 0.6 eV, and some metals' were off by as large a share or more. A small shift whose initial- and final-state parts nearly cancel can be off by a larger one. A member with unlike atoms of an element gives the sort that its note names. Unless the quantity names an element, that atom can be of another element from one member to the next, as the one that binds comes first. Outside metals each face has its own zero, its vacuum level, so a change of binding energy between faces includes that of their potentials, and spectra wouldn't show it as it stands. Members can differ in their site and coverage, and their own records have the known errors."], "members": [{"member": "bare Co(0001)", "note": "2p3/2 of surface Co bonded to 9 Co, and to O of the species; its own record has a doubt; its sort is unchecked against measurements", "r²SCAN": -0.14, "RPBE": -0.17, "PBEsol": -0.16}, {"member": "bare Cu(111)", "note": "2p3/2 of surface Cu bonded to 9 Cu, and to O of the species; its sort is unchecked against measurements", "r²SCAN": -0.38, "RPBE": -0.39, "PBEsol": -0.39}, {"member": "bare Mo(110)", "note": "3d5/2 of surface Mo bonded to 10 Mo, and to O of the species; its sort is unchecked against measurements", "r²SCAN": -0.09, "RPBE": -0.11, "PBEsol": -0.1}, {"member": "bare Ru(0001)", "note": "3d5/2 of surface Ru bonded to 9 Ru, and to O of the species; its sort is unchecked against measurements", "r²SCAN": -0.23, "RPBE": -0.24, "PBEsol": -0.2}, {"member": "bare W(110)", "note": "4f7/2 of surface W bonded to 10 W, and to O of the species; its sort is unchecked against measurements", "r²SCAN": 0.11, "RPBE": 0.1, "PBEsol": 0.11}], "agreement": {"margin": 0.1, "all methods": {"on_each_member's_sign": {"agree": 3, "disagree": 0, "too_close_to_tell": 2}, "on_each_pair's_order": {"agree": 7, "disagree": 0, "too_close_to_tell": 3}}, "RPBE against r²SCAN": {"on_each_member's_sign": {"agree": 3, "disagree": 0, "too_close_to_tell": 2}, "on_each_pair's_order": {"agree": 8, "disagree": 0, "too_close_to_tell": 2}, "mean_difference": -0.016, "mean_absolute_difference_as_percent_of_the_mean_size": 8.4, "mean_absolute_difference_in_changes_between_members_as_percent_of_their_mean_size": 4.5}, "PBEsol against r²SCAN": {"on_each_member's_sign": {"agree": 4, "disagree": 0, "too_close_to_tell": 1}, "on_each_pair's_order": {"agree": 7, "disagree": 0, "too_close_to_tell": 3}, "mean_difference": -0.002, "mean_absolute_difference_as_percent_of_the_mean_size": 7.4, "mean_absolute_difference_in_changes_between_members_as_percent_of_their_mean_size": 9.8}}}]}